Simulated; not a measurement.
{"formula": "MgMn2Ni9", "space_group": "P4/mmm", "property": "orbital make-up of the electronic states", "method": {"name": "r²SCAN, with Löwdin's projections of the states", "program": "our DFT code", "known_error": "In our tests on 61 crystals, our DFT code and VASP agreed within 0.05 eV on a centre and 1 point on a share nine times in ten, but another choice of orbitals often changes a share by 10 to 60% of itself, and typically moves a centre by 0.1 eV, or by 0.3 for an early metal's d and 0.7 for a metal's p."}, "notes": ["Our DFT code projects the states on free atoms' orbitals, made orthogonal by Löwdin's method, and our own script averages over energy, so counts and shares are approximate.", "A shell's centre is the mean energy of the middle 80% of its filled states, over all its element's atoms, and its marks are the means around their 10% and 90% points. Its count includes its share of the bonds, so a formally empty shell has one too.", "Energies are from the Fermi level, and states are counted down to −12 eV. A shell may have gaps between its marks, so its centre is a mean and needn't be a level. Weight in a distant band can pull a mark far out, and the centre too.", "Densities of states are of both spins, and are converged to about 5%, except beside narrow peaks and in dips. Those at the Fermi level are averaged over about 0.1 eV, so beside a steep edge they take in its tail.", "The rest of the states lies in shells that aren't named, such as most elements' outer s, or in no orbital, as between the atoms. Most metals' empty p shells aren't projected on, so their neighbours' counts and shares take in part of that weight.", "The remaining notes are on the crystal's structure and ground state.", "r²SCAN can give a metal moments that are too large, or that the real one lacks, and can choose the wrong order."], "structure": {"cell": {"a": 3.569, "c": 10.67}, "sites": [["Mg", "1a", 0, 0, 0], ["Mn", "2g", 0, 0, 0.3347], ["Ni", "1c", 0.5, 0.5, 0], ["Ni", "2e", 0, 0.5, 0.5], ["Ni", "2h", 0.5, 0.5, 0.3352], ["Ni", "4i", 0, 0.5, 0.1717]], "relaxed_in": "r²SCAN", "starting_structure": "a calculated one from the Alexandria database"}, "values": {"filled_shells": {"Mn 3d": {"electrons_per_atom": 5.7, "centre_eV": -2.55, "lower_mark_eV": -4.6, "upper_mark_eV": -0.7}, "Ni 3d": {"electrons_per_atom": 8.9, "centre_eV": -2.0, "lower_mark_eV": -3.8, "upper_mark_eV": -0.7}}, "states_at_the_fermi_level_per_eV_per_atom": 0.54, "mean_states_per_eV_per_atom_in_ranges_from_the_fermi_level": {"−1.5 to 0 eV": 1.98, "−0.3 to 0 eV": 0.58, "0 to 0.3 eV": 0.54, "0 to 1.5 eV": 0.4}, "shares_at_the_fermi_level_percent": {"Ni 3d": 70, "Mn 3d": 9, "the rest": 21}, "states_at_the_fermi_level_per_eV_per_atom_of_its_element": {"Mn 3d": 0.28, "Ni 3d": 0.51}}, "ground_state": {"method": "r²SCAN", "program": "our DFT code", "energy_above_hull_meV_per_atom": 38, "magnetic_order": "ferromagnetic"}, "notes_on_the_results": {"notes": ["Within 1.5 eV of the Fermi level the density of states, per eV and atom and averaged over about 0.1 eV, is highest (3.21) at −0.80 eV. Within 1.5 eV of the Fermi level it is lowest (0.19) at +0.95 eV."]}, "run_times": {"this_property": ["Our DFT code, r²SCAN single point with density of states (12 atoms, 400 k-points, 1,944-point k-mesh for the density of states, spin-polarised): 62 s on 16 vCPUs (AMD EPYC)."]}}